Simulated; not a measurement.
{"formula": "Mg2Si5N8", "space_group": "Cc", "property": "shifts of the vibrations at Γ with pressure", "method": {"name": "harmonic modes at Γ, from force constants by perturbation theory in r²SCAN, in cells with 2% less and more volume, with the shape and atoms relaxed", "program": "The DFT code, with our own scripts for the modes and their slopes", "known_error": "In our tests on 14 insulators without moments, half of 62 measured slopes, all under 10 cm⁻¹ per GPa, were met within 0.4, and nine in ten within 1.1."}, "notes": ["A Grüneisen parameter is −d ln ν/d ln V, and a slope is that times the frequency over the bulk modulus, both at zero pressure and 0 K.", "In our tests, two codes' Grüneisen parameters differed by up to 0.15 for lines above 170 cm⁻¹, and mostly by up to 0.4 for those from 90 to 150, and none under 90 was compared. For a line near 90 cm⁻¹ that pressure softens fast, they were −5.9 and −4.4.", "Polar modes are taken at their transverse frequencies.", "The cell's angles change too, so the axes' changes needn't add up to the volume's.", "The remaining notes are on the crystal's structure and ground state.", "The gap in r²SCAN is typically 20 to 30% too narrow, by our tests."], "values": {"highest_mode_slope_cm-1_per_GPa": 7.0, "highest_mode_gruneisen_parameter": 1.08, "least_gruneisen_parameter_of_modes_from_50_cm-1": -4.2, "modes": [{"frequency_cm-1": 86, "symmetry": "A″", "allowed_in": "Raman and infrared", "gruneisen_parameter": -4.2, "slope_cm-1_per_GPa": -2.2, "kinetic_energy_and_motion": "Mg 41%, N 41%, Si 18%"}, {"frequency_cm-1": 136, "symmetry": "A′", "allowed_in": "Raman and infrared", "gruneisen_parameter": -2.7, "slope_cm-1_per_GPa": -2.2, "kinetic_energy_and_motion": "Mg 73%, N 16%"}, {"frequency_cm-1": 156, "symmetry": "A″", "allowed_in": "Raman and infrared", "gruneisen_parameter": -1.0, "slope_cm-1_per_GPa": -1.0, "kinetic_energy_and_motion": "N 44%, Si 36%, Mg 20%"}, {"frequency_cm-1": 164, "symmetry": "A′", "allowed_in": "Raman and infrared", "gruneisen_parameter": -1.1, "slope_cm-1_per_GPa": -1.1, "kinetic_energy_and_motion": "Mg 67%, N 21%"}, {"frequency_cm-1": 173, "symmetry": "A″", "allowed_in": "Raman and infrared", "gruneisen_parameter": -1.8, "slope_cm-1_per_GPa": -1.9, "kinetic_energy_and_motion": "Mg 85%"}, {"frequency_cm-1": 177, "symmetry": "A′", "allowed_in": "Raman and infrared", "gruneisen_parameter": -1.44, "slope_cm-1_per_GPa": -1.6, "kinetic_energy_and_motion": "N 56%, Mg 34%"}, {"frequency_cm-1": 205, "symmetry": "A″", "allowed_in": "Raman and infrared", "gruneisen_parameter": -0.99, "slope_cm-1_per_GPa": -1.2, "kinetic_energy_and_motion": "Mg 42%, N 41%, Si 17%"}, {"frequency_cm-1": 208, "symmetry": "A′", "allowed_in": "Raman and infrared", "gruneisen_parameter": -0.27, "slope_cm-1_per_GPa": -0.3, "kinetic_energy_and_motion": "N 45%, Si 43%"}, {"frequency_cm-1": 220, "symmetry": "A′", "allowed_in": "Raman and infrared", "gruneisen_parameter": -0.01, "slope_cm-1_per_GPa": 0.0, "kinetic_energy_and_motion": "N 40%, Si 34%, Mg 26%"}, {"frequency_cm-1": 221, "symmetry": "A″", "allowed_in": "Raman and infrared", "gruneisen_parameter": -0.64, "slope_cm-1_per_GPa": -0.9, "kinetic_energy_and_motion": "Mg 57%, N 23%, Si 20%"}, {"frequency_cm-1": 238, "symmetry": "A″", "allowed_in": "Raman and infrared", "gruneisen_parameter": 0.41, "slope_cm-1_per_GPa": 0.6, "kinetic_energy_and_motion": "Mg 46%, N 29%, Si 25%"}, {"frequency_cm-1": 245, "symmetry": "A′", "allowed_in": "Raman and infrared", "gruneisen_parameter": 0.2, "slope_cm-1_per_GPa": 0.3, "kinetic_energy_and_motion": "Mg 56%, N 29%"}, {"frequency_cm-1": 260, "symmetry": "A′", "allowed_in": "Raman and infrared", "gruneisen_parameter": 0.57, "slope_cm-1_per_GPa": 0.9, "kinetic_energy_and_motion": "Mg 56%, N 23%, Si 21%"}, {"frequency_cm-1": 273, "symmetry": "A″", "allowed_in": "Raman and infrared", "gruneisen_parameter": 0.26, "slope_cm-1_per_GPa": 0.4, "kinetic_energy_and_motion": "N 52%, Mg 25%, Si 23%"}, {"frequency_cm-1": 283, "symmetry": "A″", "allowed_in": "Raman and infrared", "gruneisen_parameter": 0.42, "slope_cm-1_per_GPa": 0.7, "kinetic_energy_and_motion": "N 42%, Si 36%, Mg 22%"}, {"frequency_cm-1": 292, "symmetry": "A′", "allowed_in": "Raman and infrared", "gruneisen_parameter": 0.62, "slope_cm-1_per_GPa": 1.1, "kinetic_energy_and_motion": "Si 42%, N 32%, Mg 26%"}, {"frequency_cm-1": 298, "symmetry": "A′", "allowed_in": "Raman and infrared", "gruneisen_parameter": 0.24, "slope_cm-1_per_GPa": 0.4, "kinetic_energy_and_motion": "N 45%, Si 29%, Mg 26%"}, {"frequency_cm-1": 301, "symmetry": "A″", "allowed_in": "Raman and infrared", "gruneisen_parameter": 0.7, "slope_cm-1_per_GPa": 1.3, "kinetic_energy_and_motion": "Mg 39%, N 31%, Si 30%"}, {"frequency_cm-1": 314, "symmetry": "A′", "allowed_in": "Raman and infrared", "gruneisen_parameter": 0.08, "slope_cm-1_per_GPa": 0.2, "kinetic_energy_and_motion": "Si 52%, N 38%"}, {"frequency_cm-1": 319, "symmetry": "A″", "allowed_in": "Raman and infrared", "gruneisen_parameter": 0.56, "slope_cm-1_per_GPa": 1.1, "kinetic_energy_and_motion": "N 40%, Si 35%, Mg 25%"}, {"frequency_cm-1": 324, "symmetry": "A″", "allowed_in": "Raman and infrared", "gruneisen_parameter": 0.21, "slope_cm-1_per_GPa": 0.4, "kinetic_energy_and_motion": "Si 50%, N 39%"}, {"frequency_cm-1": 339, "symmetry": "A″", "allowed_in": "Raman and infrared", "gruneisen_parameter": 0.53, "slope_cm-1_per_GPa": 1.1, "kinetic_energy_and_motion": "Si 63%, N 31%"}, {"frequency_cm-1": 344, "symmetry": "A′", "allowed_in": "Raman and infrared", "gruneisen_parameter": -0.15, "slope_cm-1_per_GPa": -0.3, "kinetic_energy_and_motion": "N 63%, Si 20%, Mg 18%"}, {"frequency_cm-1": 354, "symmetry": "A′", "allowed_in": "Raman and infrared", "gruneisen_parameter": 1.11, "slope_cm-1_per_GPa": 2.4, "kinetic_energy_and_motion": "N 51%, Mg 34%, Si 15%"}, {"frequency_cm-1": 366, "symmetry": "A″", "allowed_in": "Raman and infrared", "gruneisen_parameter": 0.08, "slope_cm-1_per_GPa": 0.2, "kinetic_energy_and_motion": "N 70%, Si 28%"}, {"frequency_cm-1": 368, "symmetry": "A′", "allowed_in": "Raman and infrared", "gruneisen_parameter": 0.44, "slope_cm-1_per_GPa": 1.0, "kinetic_energy_and_motion": "Si 51%, N 33%, Mg 16%"}, {"frequency_cm-1": 383, "symmetry": "A″", "allowed_in": "Raman and infrared", "gruneisen_parameter": 0.47, "slope_cm-1_per_GPa": 1.1, "kinetic_energy_and_motion": "N 45%, Si 28%, Mg 28%"}, {"frequency_cm-1": 389, "symmetry": "A′", "allowed_in": "Raman and infrared", "gruneisen_parameter": 0.39, "slope_cm-1_per_GPa": 0.9, "kinetic_energy_and_motion": "N 54%, Si 31%, Mg 15%"}, {"frequency_cm-1": 397, "symmetry": "A″", "allowed_in": "Raman and infrared", "gruneisen_parameter": 0.82, "slope_cm-1_per_GPa": 2.0, "kinetic_energy_and_motion": "N 56%, Si 34%"}, {"frequency_cm-1": 412, "symmetry": "A″", "allowed_in": "Raman and infrared", "gruneisen_parameter": 0.93, "slope_cm-1_per_GPa": 2.3, "kinetic_energy_and_motion": "Mg 56%, N 27%, Si 18%"}, {"frequency_cm-1": 417, "symmetry": "A′", "allowed_in": "Raman and infrared", "gruneisen_parameter": 0.36, "slope_cm-1_per_GPa": 0.9, "kinetic_energy_and_motion": "N 59%, Si 38%"}, {"frequency_cm-1": 419, "symmetry": "A″", "allowed_in": "Raman and infrared", "gruneisen_parameter": 0.65, "slope_cm-1_per_GPa": 1.6, "kinetic_energy_and_motion": "N 52%, Si 41%"}, {"frequency_cm-1": 432, "symmetry": "A′", "allowed_in": "Raman and infrared", "gruneisen_parameter": 0.6, "slope_cm-1_per_GPa": 1.6, "kinetic_energy_and_motion": "N 44%, Si 41%, Mg 15%"}, {"frequency_cm-1": 434, "symmetry": "A″", "allowed_in": "Raman and infrared", "gruneisen_parameter": 0.7, "slope_cm-1_per_GPa": 1.9, "kinetic_energy_and_motion": "Si 49%, N 38%"}, {"frequency_cm-1": 440, "symmetry": "A′", "allowed_in": "Raman and infrared", "gruneisen_parameter": 0.6, "slope_cm-1_per_GPa": 1.6, "kinetic_energy_and_motion": "Si 56%, N 37%"}, {"frequency_cm-1": 457, "symmetry": "A′", "allowed_in": "Raman and infrared", "gruneisen_parameter": 0.88, "slope_cm-1_per_GPa": 2.4, "kinetic_energy_and_motion": "N 53%, Si 32%"}, {"frequency_cm-1": 458, "symmetry": "A″", "allowed_in": "Raman and infrared", "gruneisen_parameter": 0.5, "slope_cm-1_per_GPa": 1.4, "kinetic_energy_and_motion": "N 50%, Si 47%"}, {"frequency_cm-1": 469, "symmetry": "A′", "allowed_in": "Raman and infrared", "gruneisen_parameter": 0.29, "slope_cm-1_per_GPa": 0.8, "kinetic_energy_and_motion": "N 62%, Si 37%"}, {"frequency_cm-1": 470, "symmetry": "A″", "allowed_in": "Raman and infrared", "gruneisen_parameter": 0.69, "slope_cm-1_per_GPa": 2.0, "kinetic_energy_and_motion": "N 58%, Si 40%"}, {"frequency_cm-1": 474, "symmetry": "A″", "allowed_in": "Raman and infrared", "gruneisen_parameter": 0.56, "slope_cm-1_per_GPa": 1.6, "kinetic_energy_and_motion": "Si 51%, N 45%"}, {"frequency_cm-1": 489, "symmetry": "A′", "allowed_in": "Raman and infrared", "gruneisen_parameter": 1.02, "slope_cm-1_per_GPa": 3.0, "kinetic_energy_and_motion": "Si 42%, N 40%, Mg 18%"}, {"frequency_cm-1": 498, "symmetry": "A″", "allowed_in": "Raman and infrared", "gruneisen_parameter": 1.16, "slope_cm-1_per_GPa": 3.5, "kinetic_energy_and_motion": "N 56%, Si 30%"}, {"frequency_cm-1": 499, "symmetry": "A′", "allowed_in": "Raman and infrared", "gruneisen_parameter": 0.73, "slope_cm-1_per_GPa": 2.2, "kinetic_energy_and_motion": "N 54%, Si 43%"}, {"frequency_cm-1": 519, "symmetry": "A′", "allowed_in": "Raman and infrared", "gruneisen_parameter": 0.97, "slope_cm-1_per_GPa": 3.0, "kinetic_energy_and_motion": "N 55%, Si 35%"}, {"frequency_cm-1": 536, "symmetry": "A″", "allowed_in": "Raman and infrared", "gruneisen_parameter": 0.47, "slope_cm-1_per_GPa": 1.5, "kinetic_energy_and_motion": "N 50%, Si 46%"}, {"frequency_cm-1": 543, "symmetry": "A′", "allowed_in": "Raman and infrared", "gruneisen_parameter": 0.94, "slope_cm-1_per_GPa": 3.1, "kinetic_energy_and_motion": "N 50%, Si 37%"}, {"frequency_cm-1": 557, "symmetry": "A″", "allowed_in": "Raman and infrared", "gruneisen_parameter": 0.63, "slope_cm-1_per_GPa": 2.1, "kinetic_energy_and_motion": "Si 49%, N 46%"}, {"frequency_cm-1": 563, "symmetry": "A″", "allowed_in": "Raman and infrared", "gruneisen_parameter": 0.56, "slope_cm-1_per_GPa": 1.9, "kinetic_energy_and_motion": "N 60%, Si 35%"}, {"frequency_cm-1": 585, "symmetry": "A″", "allowed_in": "Raman and infrared", "gruneisen_parameter": 0.83, "slope_cm-1_per_GPa": 3.0, "kinetic_energy_and_motion": "Si 52%, N 39%"}, {"frequency_cm-1": 596, "symmetry": "A′", "allowed_in": "Raman and infrared", "gruneisen_parameter": 0.61, "slope_cm-1_per_GPa": 2.2, "kinetic_energy_and_motion": "Si 48%, N 45%"}, {"frequency_cm-1": 621, "symmetry": "A′", "allowed_in": "Raman and infrared", "gruneisen_parameter": 0.85, "slope_cm-1_per_GPa": 3.2, "kinetic_energy_and_motion": "Si 62%, N 36%"}, {"frequency_cm-1": 644, "symmetry": "A″", "allowed_in": "Raman and infrared", "gruneisen_parameter": 0.87, "slope_cm-1_per_GPa": 3.4, "kinetic_energy_and_motion": "Si 71%, N 28%"}, {"frequency_cm-1": 672, "symmetry": "A′", "allowed_in": "Raman and infrared", "gruneisen_parameter": 0.96, "slope_cm-1_per_GPa": 3.9, "kinetic_energy_and_motion": "Si 63%, N 36%"}, {"frequency_cm-1": 688, "symmetry": "A″", "allowed_in": "Raman and infrared", "gruneisen_parameter": 1.03, "slope_cm-1_per_GPa": 4.3, "kinetic_energy_and_motion": "N 52%, Si 47%"}, {"frequency_cm-1": 693, "symmetry": "A′", "allowed_in": "Raman and infrared", "gruneisen_parameter": 0.82, "slope_cm-1_per_GPa": 3.5, "kinetic_energy_and_motion": "Si 79%, N 21%"}, {"frequency_cm-1": 699, "symmetry": "A″", "allowed_in": "Raman and infrared", "gruneisen_parameter": 0.95, "slope_cm-1_per_GPa": 4.0, "kinetic_energy_and_motion": "Si 53%, N 46%"}, {"frequency_cm-1": 722, "symmetry": "A′", "allowed_in": "Raman and infrared", "gruneisen_parameter": 1.21, "slope_cm-1_per_GPa": 5.3, "kinetic_energy_and_motion": "N 62%, Si 38%"}, {"frequency_cm-1": 733, "symmetry": "A″", "allowed_in": "Raman and infrared", "gruneisen_parameter": 1.29, "slope_cm-1_per_GPa": 5.7, "kinetic_energy_and_motion": "N 57%, Si 42%; stretches Si–N"}, {"frequency_cm-1": 735, "symmetry": "A′", "allowed_in": "Raman and infrared", "gruneisen_parameter": 0.89, "slope_cm-1_per_GPa": 4.0, "kinetic_energy_and_motion": "Si 55%, N 45%; stretches Si–N"}, {"frequency_cm-1": 753, "symmetry": "A′", "allowed_in": "Raman and infrared", "gruneisen_parameter": 1.04, "slope_cm-1_per_GPa": 4.8, "kinetic_energy_and_motion": "N 55%, Si 45%; stretches Si–N"}, {"frequency_cm-1": 759, "symmetry": "A″", "allowed_in": "Raman and infrared", "gruneisen_parameter": 1.15, "slope_cm-1_per_GPa": 5.3, "kinetic_energy_and_motion": "N 62%, Si 37%; stretches Si–N"}, {"frequency_cm-1": 772, "symmetry": "A′", "allowed_in": "Raman and infrared", "gruneisen_parameter": 1.17, "slope_cm-1_per_GPa": 5.5, "kinetic_energy_and_motion": "N 58%, Si 42%; stretches Si–N"}, {"frequency_cm-1": 810, "symmetry": "A″", "allowed_in": "Raman and infrared", "gruneisen_parameter": 1.02, "slope_cm-1_per_GPa": 5.0, "kinetic_energy_and_motion": "N 63%, Si 37%; stretches Si–N"}, {"frequency_cm-1": 819, "symmetry": "A′", "allowed_in": "Raman and infrared", "gruneisen_parameter": 0.76, "slope_cm-1_per_GPa": 3.8, "kinetic_energy_and_motion": "N 76%, Si 24%; stretches Si–N"}, {"frequency_cm-1": 838, "symmetry": "A″", "allowed_in": "Raman and infrared", "gruneisen_parameter": 0.83, "slope_cm-1_per_GPa": 4.2, "kinetic_energy_and_motion": "N 73%, Si 27%; stretches Si–N"}, {"frequency_cm-1": 855, "symmetry": "A′", "allowed_in": "Raman and infrared", "gruneisen_parameter": 0.86, "slope_cm-1_per_GPa": 4.5, "kinetic_energy_and_motion": "N 77%, Si 23%; stretches Si–N"}, {"frequency_cm-1": 863, "symmetry": "A″", "allowed_in": "Raman and infrared", "gruneisen_parameter": 1.13, "slope_cm-1_per_GPa": 5.9, "kinetic_energy_and_motion": "N 77%, Si 23%; stretches Si–N"}, {"frequency_cm-1": 865, "symmetry": "A′", "allowed_in": "Raman and infrared", "gruneisen_parameter": 1.06, "slope_cm-1_per_GPa": 5.6, "kinetic_energy_and_motion": "N 77%, Si 23%; stretches Si–N"}, {"frequency_cm-1": 882, "symmetry": "A′", "allowed_in": "Raman and infrared", "gruneisen_parameter": 0.84, "slope_cm-1_per_GPa": 4.5, "kinetic_energy_and_motion": "N 80%, Si 20%; stretches Si–N"}, {"frequency_cm-1": 886, "symmetry": "A″", "allowed_in": "Raman and infrared", "gruneisen_parameter": 0.87, "slope_cm-1_per_GPa": 4.7, "kinetic_energy_and_motion": "N 78%, Si 22%; stretches Si–N"}, {"frequency_cm-1": 898, "symmetry": "A″", "allowed_in": "Raman and infrared", "gruneisen_parameter": 1.15, "slope_cm-1_per_GPa": 6.3, "kinetic_energy_and_motion": "N 76%, Si 24%; stretches Si–N"}, {"frequency_cm-1": 902, "symmetry": "A′", "allowed_in": "Raman and infrared", "gruneisen_parameter": 1.2, "slope_cm-1_per_GPa": 6.6, "kinetic_energy_and_motion": "N 79%, Si 21%; stretches Si–N"}, {"frequency_cm-1": 912, "symmetry": "A′", "allowed_in": "Raman and infrared", "gruneisen_parameter": 0.85, "slope_cm-1_per_GPa": 4.7, "kinetic_energy_and_motion": "N 77%, Si 23%; stretches Si–N"}, {"frequency_cm-1": 920, "symmetry": "A″", "allowed_in": "Raman and infrared", "gruneisen_parameter": 0.95, "slope_cm-1_per_GPa": 5.3, "kinetic_energy_and_motion": "N 81%, Si 19%; stretches Si–N"}, {"frequency_cm-1": 933, "symmetry": "A″", "allowed_in": "Raman and infrared", "gruneisen_parameter": 0.93, "slope_cm-1_per_GPa": 5.3, "kinetic_energy_and_motion": "N 75%, Si 24%; stretches Si–N"}, {"frequency_cm-1": 936, "symmetry": "A′", "allowed_in": "Raman and infrared", "gruneisen_parameter": 0.87, "slope_cm-1_per_GPa": 4.9, "kinetic_energy_and_motion": "N 88%; stretches Si–N"}, {"frequency_cm-1": 962, "symmetry": "A″", "allowed_in": "Raman and infrared", "gruneisen_parameter": 0.88, "slope_cm-1_per_GPa": 5.1, "kinetic_energy_and_motion": "N 79%, Si 21%; stretches Si–N"}, {"frequency_cm-1": 965, "symmetry": "A′", "allowed_in": "Raman and infrared", "gruneisen_parameter": 1.23, "slope_cm-1_per_GPa": 7.2, "kinetic_energy_and_motion": "N 80%, Si 20%; stretches Si–N"}, {"frequency_cm-1": 973, "symmetry": "A′", "allowed_in": "Raman and infrared", "gruneisen_parameter": 0.98, "slope_cm-1_per_GPa": 5.8, "kinetic_energy_and_motion": "N 84%, Si 16%; stretches Si–N"}, {"frequency_cm-1": 975, "symmetry": "A″", "allowed_in": "Raman and infrared", "gruneisen_parameter": 1.21, "slope_cm-1_per_GPa": 7.1, "kinetic_energy_and_motion": "N 81%, Si 19%; stretches Si–N"}, {"frequency_cm-1": 1000, "symmetry": "A′", "allowed_in": "Raman and infrared", "gruneisen_parameter": 0.81, "slope_cm-1_per_GPa": 4.9, "kinetic_energy_and_motion": "N 87%; stretches Si–N"}, {"frequency_cm-1": 1010, "symmetry": "A″", "allowed_in": "Raman and infrared", "gruneisen_parameter": 0.95, "slope_cm-1_per_GPa": 5.8, "kinetic_energy_and_motion": "N 84%, Si 16%; stretches Si–N"}, {"frequency_cm-1": 1036, "symmetry": "A″", "allowed_in": "Raman and infrared", "gruneisen_parameter": 0.8, "slope_cm-1_per_GPa": 5.0, "kinetic_energy_and_motion": "N 79%, Si 21%; stretches Si–N"}, {"frequency_cm-1": 1045, "symmetry": "A′", "allowed_in": "Raman and infrared", "gruneisen_parameter": 0.96, "slope_cm-1_per_GPa": 6.1, "kinetic_energy_and_motion": "N 77%, Si 23%; stretches Si–N"}, {"frequency_cm-1": 1058, "symmetry": "A″", "allowed_in": "Raman and infrared", "gruneisen_parameter": 0.75, "slope_cm-1_per_GPa": 4.8, "kinetic_energy_and_motion": "N 75%, Si 25%; stretches Si–N"}, {"frequency_cm-1": 1071, "symmetry": "A″", "allowed_in": "Raman and infrared", "gruneisen_parameter": 0.97, "slope_cm-1_per_GPa": 6.3, "kinetic_energy_and_motion": "N 84%, Si 16%; stretches Si–N"}, {"frequency_cm-1": 1073, "symmetry": "A′", "allowed_in": "Raman and infrared", "gruneisen_parameter": 1.08, "slope_cm-1_per_GPa": 7.0, "kinetic_energy_and_motion": "N 88%; stretches Si–N"}], "bulk_modulus_GPa": 165, "percent_change_of_axes_for_1_percent_of_volume": {"a": 0.31, "b": 0.34, "c": 0.33}}, "structure": {"cell": {"a": 14.104, "b": 5.356, "c": 9.542, "beta": 110.98}, "sites": [["Mg", "4a", 0, 0.2368, 0], ["Mg", "4a", 0.0514, 0.2595, 0.6291], ["Si", "4a", 0.0288, 0.2249, 0.3183], ["Si", "4a", 0.2192, 0.0047, 0.0171], ["Si", "4a", 0.2253, 0.3119, 0.271], ["Si", "4a", 0.3319, 0.1856, 0.823], ["Si", "4a", 0.3348, 0.4938, 0.5812], ["N", "4a", 0.0937, 0.0455, 0.4749], ["N", "4a", 0.1007, 0.3964, 0.2335], ["N", "4a", 0.2461, 0.0152, 0.3549], ["N", "4a", 0.2585, 0.2783, 0.1142], ["N", "4a", 0.2898, 0.2257, 0.6319], ["N", "4a", 0.3165, 0.4858, 0.891], ["N", "4a", 0.4561, 0.0886, 0.8958], ["N", "4a", 0.4628, 0.4819, 0.6742]], "relaxed_in": "r²SCAN", "starting_structure": "a calculated one from the Open Quantum Materials Database"}, "ground_state": {"method": "r²SCAN", "program": "dft", "energy_above_hull_meV_per_atom": 56, "magnetic_order": "none"}, "notes_on_the_results": {"notes": ["A separate calculation of its harmonic spectrum, by frozen waves, found no imaginary mode at its own wavevectors."]}, "run_times": {"this_property": ["r²SCAN relaxation in a fixed cell, 7 runs (30 atoms, 120 k-points): from 27 s (3 steps) to 50 s (5 steps) on 16 vCPUs (AMD EPYC), summing to 4.2 min.", "r²SCAN DFPT Γ-point phonons with their ground state, 3 runs (30 atoms, 30 k-points): 46 s to 1.9 min each on 16 vCPUs, summing to 3.6 min.", "Together these used 2.1 vCPU-hours."]}}